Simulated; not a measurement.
{"formula": "C11H14N2O2", "space_group": "C2/c", "property": "spin–orbit splittings at the band edges", "method": {"name": "r²SCAN with spin–orbit coupling", "program": "dft", "known_error": "In our tests on 11 semiconductors with no atom heavier than tellurium, r²SCAN's split-off energies were typically 5% under the measured ones (in Carrier and Wei, arXiv:cond-mat/0403409), while its gaps are usually too narrow, and its spin splittings have had only one test against measurement (Sakano et al., arXiv:1205.3005)."}, "notes": ["The bands, and so the gap, were made self-consistent with spin–orbit coupling, with no atom moved.", "The crystal has an inversion, which with time reversal keeps every level twofold, so no band's spins are split.", "Coordinates of k are in the reciprocal axes of the conventional cell.", "The remaining notes are on the crystal's structure and ground state.", "In a crystal of molecules, the gap in r²SCAN+rVV10 was typically 35 to 45% narrower than by G₀W₀ in our tests."], "values": {"r²SCAN_gap_without_the_coupling_eV": 3.88, "r²SCAN_gap_with_the_coupling_eV": 3.88, "valence_top_at": "Γ", "conduction_bottom_at": "zone-boundary point k = (1, 0, 0)", "valence_spin_splitting_meV": 0, "valence_spin_splitting_coefficient_α_eV_Å": 0, "conduction_spin_splitting_meV": 0, "conduction_spin_splitting_coefficient_α_eV_Å": 0}, "structure": {"cell": {"a": 12.208, "b": 7.704, "c": 10.559, "beta": 95.6}, "sites": [["C", "4e", 0, 0.0639, 0.25], ["C", "8f", 0.0176, 0.1748, 0.3709], ["C", "8f", 0.1018, 0.0531, 0.74], ["C", "8f", 0.1132, 0.3036, 0.3694], ["C", "8f", 0.1282, 0.1834, 0.8439], ["C", "8f", 0.1277, 0.3965, 0.4891], ["H", "8f", 0.0338, 0.0904, 0.4533], ["H", "8f", 0.0583, 0.2446, 0.1165], ["H", "8f", 0.0543, 0.255, 0.8638], ["H", "8f", 0.1005, 0.3987, 0.2924], ["H", "8f", 0.1584, 0.117, 0.9321], ["H", "8f", 0.1911, 0.2732, 0.8179], ["H", "8f", 0.191, 0.2385, 0.3567], ["O", "8f", 0.1575, 0.0367, 0.6515], ["N", "8f", 0.136, 0.4659, 0.5865]], "relaxed_in": "r²SCAN+rVV10", "starting_structure": "a measured one from the Crystallography Open Database"}, "ground_state": {"method": "r²SCAN+rVV10", "program": "dft", "energy_above_hull_meV_per_atom": 208, "magnetic_order": "none"}, "notes_on_the_results": {"notes": ["Without the coupling, neither edge is a threefold level that lies clear of the other bands, so no split-off energy is given.", "The remaining notes are on the crystal's structure and ground state.", "Its volume ends 8% smaller than in the measured structure from which it began. The calculation leaves out thermal and zero-point expansion."]}, "run_times": {"this_property": ["r²SCAN single point, 2 runs (58 atoms): 6 s (24 k-points) and 18 s (75 k-points) on 16 vCPUs.", "r²SCAN single point with band energies, 2 runs (58 atoms, 24 k-points): 8 s (bands at 20 k-points) and 12 s (bands at 54 k-points) on 16 vCPUs (AMD EPYC).", "r²SCAN+SOC single point with band energies (58 atoms, 24 k-points, with a search for the band edges over many further k-points): 17 s on 16 vCPUs (AMD EPYC).", "Together these used 16 vCPU-minutes."]}}